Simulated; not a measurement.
{"film": "amorphous In–Ga–Zn oxide (In:Ga:Zn = 4:1:1)", "defect": "one added O", "series": "Added O atoms in amorphous In–Ga–Zn oxide (In:Ga:Zn = 4:1:1), from site to site", "method": "Plane-wave PAW DFT in our DFT code, at the one k-point (¼, ¼, ¼) and at the film's own fixed lattice. r²SCAN found the structures, with the middle of a smooth cutoff at 330 eV in the searches and then at 540 eV. HSE06, DD-PBE0 and HISS are single points at those structures, at 510 eV. DD-PBE0 has 1/ε∞ = 0.257 of exact exchange, by the film's calculated ε∞, and HISS is a double range-separated hybrid. An even number of electrons was relaxed without spin, and then tested for a lower magnetic state in r²SCAN, but in the hybrids only at a peroxide's saddles with a narrow gap. \"HSE06, relaxed\" is no single point, but has each structure converged again in HSE06. At each charge DFT relaxed starting structures about the site. Where a first round of those gave a form of the wanted sort, with an even number of electrons, a learned potential proposed more. The lowest form of that sort was taken, which needn't be the lowest in the cell. Where hops were searched, it then settled, step by step, into any lower minimum that it reaches with its charge kept, either over less than 0.2 eV or, if that minimum is no hop away, by a way no higher than its lowest hop. The film wasn't annealed about it. At −2 the added O is an oxide ion like the rest, and is taken to be the one that is left over when all O are matched to the perfect film's sites by the least movement. At 0 two O are bonded, as a peroxide. The first starts lay within about 3.5 Å of the chosen O, and were followed wherever they relaxed to. The charge −1, which has one hole within 4.2 Å of the added O, was searched from their forms. A single hole counts as trapped if two atoms have at least 0.45 of its spin in r²SCAN, by Hirshfeld's moments. r²SCAN tends to spread a hole, and to distort the film too little about it. It may find none where a hybrid would, and the hybrids' single points may bind one too weakly. That, or a missed form, would make the correlation energy U too low. So a hole was also relaxed in HSE06 directly, with the metals pushed back from one O near the defect, and the spin set there. It began from r²SCAN's lowest minimum, or from the form with no hole, and r²SCAN's starts may include its result. In \"HSE06, relaxed\", levels and comparisons between sites take the lower of the two forms, unless that hole went over 4.2 Å away. Where it's over 0.1 eV the lower, those comparisons leave out the other methods' values that involve this charge, as a film's means always do. They leave out those values in every method where HSE06's hole didn't stay at the defect, and r²SCAN's lies over 0.2 eV above one that spread or went elsewhere. A formation energy has the Fermi level at the same method's conduction edge, counts O from ½O₂ at rest, and has Kumagai and Oba's correction for a charge's images. A level (q/q′) is the Fermi level at which those charges' lowest forms tie. Unless they say otherwise, levels are counted from the same method's conduction edge in the perfect cell, with its atoms at rest, so a positive one is in the band. The valence edge is that cell's highest filled level, and a level under it means that the holes would rather be in the band. Two charges' forms may lie at different places, and what is calculated from both then includes the energy of that move. The edges are from a 2×2×2 mesh through Γ. Electrons that spread over more than a quarter of the atoms are the band's, and give no value. Atoms' charges and spins, lengths and harmonic wavenumbers are r²SCAN's, the last with all but the defect's own atoms held. A free energy adds the ideal gases, those atoms' modes and an O₂'s spin states, less the chosen O's three modes for each O of the film that those atoms include or replace, and no other change in the film's vibrations or edges. To see whether the glass itself had relaxed, each of r²SCAN's forms was undone and relaxed, which can miss a gain. A form one hop away wasn't, and may include one. It's the end of a hop that was recorded, and others may end lower. In, Ga and Zn count as bonded to O, F or N within 2.65, 2.35 and 2.5 Å, and to Cl within 0.35 more. Two anions are bonded within 2.1 Å, or 2.3 with Cl. A metal's count of O leaves out an added O₂. Its bond to O is broken or made if it passes that length by 0.15 Å on both sides. Coordinates are in Å from the middle of the defect's anions, or from the O that has most of a lone hole, as are a form's distances to the chosen site and to other forms. The film's change leaves out any atom that is added or taken out, with its bonds.", "film's_making": "The film is modelled by 7 cubic, periodic and stoichiometric cells of 174 atoms, with no surface and no hydrogen of their own. A learned potential cooled each from a melt, at 10 K/ps from 1,900 to 700 K, at no pressure. 1 more of this film's cells was dropped for beginning to crystallise. r²SCAN relaxed the cells to zero pressure, though a cube keeps a shear stress of about 1 GPa, and aged them: it put a vacancy (neutral, and +2) or a proton at each O, or a hydride beside each metal atom, relaxed, undid that and relaxed again, and kept any form that was over 0.04 eV lower with no O–O or metal–metal bond. A wider search can still find lower ones. A sputtered or ALD film isn't made so, and its structure may differ.", "known_errors": "At 30 sites of ten such defects in three compositions, r²SCAN's search was repeated with up to twice the starts and other random shakes. Of their 55 forms, 51 kept their energy within 0.05 eV. The other four differed by 0.3 to 0.5 eV (20 to 35% of r²SCAN's mean gap), two each way, so a search can miss a lower form. In cells four times as large, relaxed again in r²SCAN at the lower cutoff and with no new search, 55 formation energies moved by 0.13 eV, and 39 levels by 0.12 (root mean squares; both about 9% of that gap). Those of charged added O, of two holes and of two trapped electrons moved by up to 0.5. At the same structures, 16 r²SCAN levels differed in VASP by 0.04 eV, and 47 formation energies by 0.08 (root mean squares; 3 and 6% of that gap). From each method's conduction edge, 27 two-electron levels of added O, and of N, F or Cl in an O's place, lay on average 0.60 eV higher in r²SCAN than in the RPA with G₀W₀'s edge, and 0.42 higher in HSE06 (20 and 14% of G₀W₀'s gap). DD-PBE0's and HISS's differed from the RPA's by 2 and 4% of it (root mean squares).", "lab_check": "No energy or level of this defect in an amorphous film was compared with a measurement, so those and their trends with composition are unchecked. We found no sound measured energy of a peroxide of In, Ga or Zn. In crystals, the enthalpies of making Li₂O₂, SrO₂ and BaO₂ from their metals' oxides and O₂ were compared with measured ones, at 298 K and with r²SCAN's harmonic modes. HSE06's were too high by 0.29 eV for each added O (a root mean square; 49% of their size), which misses our bar of 0.2 eV, DD-PBE0's by 49%, HISS's by 41% and r²SCAN's by 27%. HSE06's changes between metals were off by 17% of the measured changes, within our bar of 50%. HSE06's gap of amorphous InGaZnO₄ is 21% under measured ones, and DD-PBE0's and HISS's are 8 to 9% over.", "cell": {"atoms": "In48 Ga12 Zn12 O102", "side_Å": 13.17, "film's_density_g/cm³": 6.37}, "site": "cell 6, site 86, an O that was chosen at random, apart from its cell's others, though its defect then led to a lower form of the cell", "cell's_gap_eV": {"r²SCAN": 1.24, "HSE06": 2.3, "DD-PBE0": 3.06, "HISS": 3.19, "HSE06, relaxed": 2.39}, "calculated_static_permittivity_in_the_correction": 14.0, "charges": [{"charge": "0", "starting_structures": "51", "it_is": "a peroxide ion", "bonds": ["O–O at 1.487 Å"], "its_anions": [{"atom": "O", "its_metals_(and_how_many_O_each_has)": "In at 2.10 Å (5 O), In at 2.37 Å (5 O)", "Bader_charge_e": -0.68}, {"atom": "O", "its_metals_(and_how_many_O_each_has)": "In at 2.23 Å (6 O), In at 2.28 Å (6 O)", "Bader_charge_e": -0.72}], "from_the_chosen_site_Å": 3.33, "film's_change": {"furthest_move": "O by 0.81 Å", "move_over_0.5_Å": "1 O", "bonds_broken": "1 In–O"}, "atoms_within_3.5_Å_xyz": "O -0.52 -0.03 -0.53; O 0.52 0.03 0.53; In -0.48 2.04 -0.89; In 2.45 0.36 -0.55; In -0.47 -0.22 2.56; In 0.34 -0.64 -2.65; O -1.47 1.56 1.78; O 0.39 -2.78 -0.17; O 1.47 1.88 -1.63; O -1.93 -1.58 1.66; O 2.11 -1.30 -1.82; Ga -0.52 -2.80 1.40; O -0.88 1.10 -2.94; In -3.19 -0.75 0.23; O 1.14 1.09 3.01; Ga 0.03 2.51 2.31; O 3.11 -1.06 0.97; O -2.87 -0.78 -1.81; Zn 2.30 -2.62 -0.11", "its_own_atoms'_wavenumbers_cm⁻¹": [871, 465, 455, 308, 232, 198], "formation_energy_eV": {"r²SCAN": 0.45, "HSE06": 0.59, "DD-PBE0": 0.58, "HISS": 0.45, "HSE06, relaxed": 0.6}, "to_add_for_a_free_energy_eV": {"against": "0.2 bar of O₂"}}, {"charge": "−1", "starting_structures": "9, of which 6 spread the hole over many atoms and 1 trapped their charge on other atoms", "its_anions": [{"atom": "O", "its_metals_(and_how_many_O_each_has)": "Ga at 1.91 Å (4 O), Zn at 2.15 Å (6 O), In at 2.30 Å (6 O)", "Bader_charge_e": -0.85, "spin": 0.72}], "atoms_with_at_least_0.1_of_the_hole's_spin": [{"atom": "O", "its_metals_(and_how_many_O_each_has)": "Ga at 1.91 Å (4 O), Zn at 2.15 Å (6 O), In at 2.30 Å (6 O)", "Bader_charge_e": -0.85, "spin": 0.72, "is_the_defect's_own_atom": true}, {"atom": "O", "its_metals_(and_how_many_O_each_has)": "Ga at 1.90 Å (4 O), In at 2.08 Å (4 O), In at 2.14 Å (6 O)", "Bader_charge_e": -1.23, "spin": 0.15, "from_the_first_Å": 2.61, "is_the_defect's_own_atom": false}], "from_the_chosen_site_Å": 2.74, "film's_change": {"furthest_move": "Ga by 0.95 Å", "move_over_0.5_Å": "1 Ga and 1 O", "bonds_broken": "1 Ga–O and 1 Zn–O", "bonds_made": "2 In–O and 1 Zn–O"}, "atoms_within_3.5_Å_xyz": "O 0.00 0.00 0.00; Ga 1.29 0.97 1.02; Zn -0.63 0.90 -1.84; In -0.21 -2.25 -0.43; O 1.77 -1.65 -0.97; O -0.85 -1.49 -2.24; O 0.05 2.64 -1.04; O 1.37 0.00 2.59; O 2.74 1.03 -0.13; O 1.14 0.68 -2.78; O -0.05 -2.83 1.55; O -2.71 1.54 0.92; O 0.94 2.64 1.70; O -2.54 0.73 -2.04; Ga 1.85 -1.00 -2.75", "formation_energy_eV": {"r²SCAN": -0.05, "HSE06": 0.22, "DD-PBE0": -0.13, "HISS": -0.32, "HSE06, relaxed": 0.13}, "of_which_the_images'_correction_in_r²SCAN_eV": 0.07, "the_hole_as_it_relaxed_in_HSE06_directly,_with_that_method's_lengths_and_spins": {"its_anions": [{"atom": "O", "its_metals_(and_how_many_O_each_has)": "Ga at 1.93 Å (4 O), Zn at 2.23 Å (5 O), In at 2.36 Å (5 O)", "spin": 0.87}], "atoms_with_at_least_0.1_of_the_hole's_spin": [{"atom": "O", "its_metals_(and_how_many_O_each_has)": "Ga at 1.93 Å (4 O), Zn at 2.23 Å (5 O), In at 2.36 Å (5 O)", "spin": 0.87, "is_the_defect's_own_atom": true}], "from_the_chosen_site_Å": 2.7, "from_the_other_charges'_forms_Å": {"0": 5.1, "−2": 0.2}, "film's_change": {"furthest_move": "Ga by 0.89 Å", "move_over_0.5_Å": "1 Ga and 1 O", "bonds_broken": "1 Ga–O and 1 Zn–O", "bonds_made": "2 In–O and 1 Zn–O"}, "formation_energy_eV": {"HSE06, relaxed": 0.13}}}, {"charge": "−2", "starting_structures": "39", "it_is": "an oxide ion", "its_anions": [{"atom": "O", "its_metals_(and_how_many_O_each_has)": "Ga at 1.82 Å (4 O), Zn at 1.98 Å (5 O), In at 2.12 Å (5 O)", "Bader_charge_e": -1.3}], "from_the_chosen_site_Å": 2.82, "film's_change": {"furthest_move": "Ga by 1.06 Å", "move_over_0.5_Å": "1 Ga, 2 O and 1 Zn", "bonds_broken": "1 Ga–O and 3 Zn–O", "bonds_made": "3 In–O and 1 Zn–O"}, "atoms_within_3.5_Å_xyz": "O 0.00 0.00 0.00; Ga 1.31 0.93 0.87; Zn -0.48 0.79 -1.75; In 0.06 -2.06 -0.49; O -0.71 -1.48 -2.34; O 1.52 0.02 2.48; O 0.15 2.66 -1.19; O 2.80 1.02 -0.27; O 2.02 -1.87 -1.24; O 0.08 -2.85 1.43; O -2.66 1.60 0.81; O 1.23 0.67 -2.89; O 1.04 2.64 1.56; O -2.37 0.78 -2.18", "its_own_atoms'_wavenumbers_cm⁻¹": [643, 463, 301], "formation_energy_eV": {"r²SCAN": -1.22, "HSE06": -1.26, "DD-PBE0": -1.94, "HISS": -2.18, "HSE06, relaxed": -1.39}, "of_which_the_images'_correction_in_r²SCAN_eV": 0.34, "to_add_for_a_free_energy_eV": {"against": "0.2 bar of O₂", "100 °C": 0.39}}], "between_the_charges'_forms_in_r²SCAN_Å": {"0 and −1": 5.1, "0 and −2": 5.1, "−1 and −2": 0.2}, "levels_from_the_conduction_edge_eV": {"(0/−2)": {"r²SCAN": -0.83, "HSE06": -0.93, "DD-PBE0": -1.26, "HISS": -1.31, "HSE06, relaxed": -1.0}, "(0/−1)": {"r²SCAN": -0.5, "HSE06": -0.37, "DD-PBE0": -0.71, "HISS": -0.76, "HSE06, relaxed": -0.48}, "(−1/−2)": {"r²SCAN": -1.17, "HSE06": -1.48, "DD-PBE0": -1.81, "HISS": -1.86, "HSE06, relaxed": -1.51}}, "those_levels_over_the_valence_edge_eV": {"(0/−2)": {"r²SCAN": 0.4, "HSE06": 1.37, "DD-PBE0": 1.8, "HISS": 1.88, "HSE06, relaxed": 1.4}, "(0/−1)": {"r²SCAN": 0.74, "HSE06": 1.93, "DD-PBE0": 2.36, "HISS": 2.43, "HSE06, relaxed": 1.92}, "(−1/−2)": {"r²SCAN": 0.07, "HSE06": 0.82, "DD-PBE0": 1.25, "HISS": 1.33, "HSE06, relaxed": 0.88}}, "correlation_energy_U,_the_second_electron's_level_less_the_first's_eV": {"r²SCAN": -0.67, "HSE06": -1.11, "DD-PBE0": -1.11, "HISS": -1.1, "HSE06, relaxed": -1.04}, "stablest_of_these_charges_at_the_conduction_edge,_before_any_hop": {"r²SCAN": "−2", "HSE06": "−2", "DD-PBE0": "−2", "HISS": "−2", "HSE06, relaxed": "−2"}, "those_methods_agree_on_it": true, "notes": ["Adding this defect and undoing it lowered the cell by 0.57 eV in r²SCAN, so the search began again from the lower cell, in which the chosen O may have moved, and all values are counted from that.", "At charge −1, r²SCAN's search also reached a form that is 0.40 eV lower, but isn't counted, as it traps its charge on other atoms.", "At charge −1, r²SCAN's search also reached a form that is 0.26 eV lower, but isn't counted, as it spreads its hole over many atoms."], "note_on_the_runs": "A run of rough relaxations has up to four, with the time of all and the steps of the longest.", "run_times": ["rough r²SCAN relaxations of a search, in our DFT code, 69 runs (174 to 175 atoms): 119 to 2,611 s each on 4 vCPUs (AMD EPYC, Intel Xeon).", "relaxations with a learned potential, and not DFT, 4 runs (175 atoms): 6 to 8 s each on one shared H100.", "r²SCAN relaxation and single point, in our DFT code, 9 runs (174 to 175 atoms): 185 to 1,844 s each on 8 vCPUs (AMD EPYC, Intel Xeon).", "single points in HSE06, DD-PBE0, HISS, with the search for lower states, in our DFT code, 4 runs (174 to 175 atoms): 776 to 9,510 s each on 16 vCPUs (AMD EPYC, Intel Xeon).", "HSE06 relaxation and single point, in our DFT code, 5 runs (174 to 175 atoms): 423 to 4,223 s each on 16 vCPUs (AMD EPYC, Intel Xeon).", "r²SCAN force constants by finite differences, in our DFT code, 3 runs (174 to 175 atoms): 273 to 447 s each on 8 vCPUs (AMD EPYC, Intel Xeon).", "single points in HSE06, DD-PBE0, HISS, with the search for lower states, in our DFT code (175 atoms): 114 s on one H100.", "HSE06 relaxation and single point, in our DFT code (175 atoms): 60 s on one H100.", "the molecule O₂ in each method, in our DFT code (2 atoms): 58 s on one H200.", "rough r²SCAN relaxations of a search, in our DFT code (174 atoms): 61 s on 8 vCPUs (AMD EPYC).", "single points in r²SCAN, HSE06, DD-PBE0, HISS, with the search for lower states, in our DFT code (174 atoms): 4,973 s on 32 vCPUs (Intel Xeon).", "single points in HSE06, with the search for lower states, in our DFT code (174 atoms): 45 s on one H100."]}